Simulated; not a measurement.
{"formula": "Sr9Cu2Zn4O14", "space_group": "C2/m", "property": "point defect", "of": {"defect": "Cu on Zn's site", "site": ["Zn", "4i", 0.3975, 0, 0.4616]}, "method": {"name": "DD-RSH-CAM supercell at one k-point, with the atoms held where r²SCAN left them after a search in PBEsol, and corrected for its size", "program": "VASP 6.6.1, with our DFT code for the band gap and the permittivities, and pydefect 0.10.1 for the correction"}, "notes": ["Where Cu has a partly filled d or f shell, its levels are less sure, since its structures and spins come from semilocal functionals, and a hybrid too can misplace such a shell.", "Only the nearest neighbours are listed, so longer bonds may be left out.", "The remaining notes are on the crystal's structure and ground state.", "r²SCAN binds monovalent Cu in oxides too weakly against divalent Cu and the metal, by about 0.1 eV for each Cu atom in our test against measurement. So it makes Cu₂O unstable against CuO and Cu, though the real one is stable.", "r²SCAN puts Cu's and Ag's filled d levels too high, so such a compound's gap is typically 0.8 to 1.5 eV too narrow, and can close."], "caution": "Some of these results are doubtful; see the notes after them.", "values": {"host_band_gap_eV": 4.79, "stable_charges": [0, -1], "further_charges_may_be_stable": true, "transition_levels": [{"charges": "0/-1", "above_valence_band_eV": 4.13, "below_conduction_band_eV": 0.66}]}, "structure": {"cell": {"a": 22.109, "b": 3.614, "c": 11.298, "beta": 98.62}, "sites": [["Sr", "2a", 0, 0, 0], ["Sr", "4i", 0.0096, 0, 0.3087], ["Sr", "4i", 0.1866, 0, 0.3977], ["Sr", "4i", 0.1862, 0, 0.7251], ["Sr", "4i", 0.1934, 0, 0.0703], ["Cu", "4i", 0.3933, 0, 0.1238], ["Zn", "4i", 0.3899, 0, 0.7972], ["Zn", "4i", 0.3975, 0, 0.4616], ["O", "4i", 0.0811, 0, 0.5906], ["O", "4i", 0.0936, 0, 0.1437], ["O", "4i", 0.2974, 0, 0.7689], ["O", "4i", 0.3033, 0, 0.4297], ["O", "4i", 0.3095, 0, 0.0986], ["O", "4i", 0.4114, 0, 0.6355], ["O", "4i", 0.4748, 0, 0.1497]], "relaxed_in": "r²SCAN", "starting_structure": "a measured one from the Crystallography Open Database"}, "ground_state": {"method": "r²SCAN", "program": "our DFT code", "energy_above_hull_meV_per_atom": 2, "magnetic_order": "none"}, "notes_on_the_results": {"notes": ["Charges from +1 to −3 were calculated, in a supercell of 87 atoms whose images lie 10.8 Å apart. There, at one mean-value k-point, away from Γ, VASP relaxed 17 defect structures with PBEsol, and then, with r²SCAN, the best at each charge that the defect held. A relaxation stops, often at its first step in the second functional, once it is predicted to gain under 4 meV more in the first or 8 meV in the second, and that gain is counted. One that runs out of steps may have up to 50 meV left. The size correction (after Kumagai and Oba) uses a static permittivity of 12.0 to 13.2 by axis. Of two sites it is on the one that is lowest at a charge of −1, by 0.10 eV in PBEsol. Its other charges were started only there, and on another site its levels may differ.", "VASP then ran DD-RSH-CAM on three of the defect's structures and on the perfect cell, with the atoms held. Those are the states that were stable in r²SCAN or might become so, with any other spin that lay lowest in PBEsol but that neither of the two could hold, and the hybrid hasn't tested any other charge. The valence-band top is the perfect cell's highest level, moved by r²SCAN's step from its k-point to the true top, and the gap of 4.8 eV is DD-RSH-CAM's by our DFT code. DD-RSH-CAM's share of exact exchange falls from 100% at short range to 26% at long range, which is the inverse of the crystal's electronic permittivity, and is half way between at 0.4 Å. In our tests DD-RSH-CAM gives Cu₂O its measured gap, but makes those of CuCl, CuBr and CuI 0.5 to 0.8 eV too wide.", "The study in r²SCAN has these doubts. At a charge of +1, but for the move of the valence-band top to HSE06's, holes are bound hardly more deeply than in the perfect crystal, if at all, and may lie on the host. So that charge isn't counted. Whether a charge more positive than 0 is stable isn't known, since that turns on an energy that this method can't give. The hybrid ran only on its structures, so a level beside a charge of +1 isn't settled here either.", "As the Fermi level rises through the gap, the defect's charge goes from 0 to −1. (0/−1) lies 4.13 eV above the valence-band top and 0.66 eV below the conduction-band bottom. No positive state was found to be stable in the gap.", "Counting from the valence-band top, the study from r²SCAN's energies, in HSE06's gap of 3.6 eV, has (+1/0) at 0.57 eV; (0/−1) at 2.12 eV. That puts (+1/0) 3.06 eV and (0/−1) 1.51 eV below HSE06's conduction-band bottom. Not all of that study's levels are settled.", "At a charge of −1, it has 3 O at 1.93 to 2.19 Å, where Zn had 4 O at 1.94 to 2.06 Å (of which 1 O is now 2.60 Å away), and lies 0.4 Å off the site. At a charge of 0, with one unpaired electron and 87% of the atoms' spin on one Cu, it has 3 O at 1.91 Å, where Zn had 4 O at 1.94 to 2.06 Å (of which 1 O is now 2.37 Å away)."], "on_the_method": {"known_error": "This sort of defect wasn't checked systematically, but donors' levels deeper than 0.1 eV were 0.4 eV from measured ones on average, and anion vacancies' 0.2 eV."}}, "run_times": {"this_property": ["Our DFT code, r²SCAN DFPT permittivity and Born charges with their ground state (29 atoms, 40 k-points, further k-points of its own for the field's response): 59 s on 16 vCPUs (AMD EPYC).", "Our DFT code, RPA@r²SCAN dielectric matrix at one q-point with its ground state (29 atoms, 3 k-points, 1,862 empty bands, 150 eV screening cutoff): 78 s on 16 vCPUs (AMD EPYC).", "Our DFT code, DD-RSH-CAM single point (29 atoms, 40 k-points): 3.6 min on 32 vCPUs (AMD EPYC).", "Our DFT code, DD-RSH-CAM's screened stand-in single point with band energies (29 atoms, 40 k-points, bands at 2 k-points): 6.6 min on 32 vCPUs (Intel Xeon).", "Our DFT code, r²SCAN single point (29 atoms, 40 k-points): 28 s on 4 vCPUs (AMD EPYC).", "Our DFT code, HSE06 single point with band energies (29 atoms, 40 k-points, bands at 2 k-points): 4.3 min on 32 vCPUs (AMD EPYC).", "Our DFT code, r²SCAN single point with band energies (29 atoms, 60 k-points, bands at 4 k-points): 11 s on 16 vCPUs (AMD EPYC).", "Our DFT code, r²SCAN DFPT Γ-point phonons, permittivity and Born charges with their ground state (29 atoms, 40 k-points, further k-points of its own for the field's response): 3.1 min on 16 vCPUs (AMD EPYC).", "pydefect, finite-size charge corrections, 18 runs: 2 to 3 s each on 4 vCPUs, summing to 40 s.", "Its runs, timed or not, include those on the perfect crystal, and the semilocal search for the defect's structures."]}}